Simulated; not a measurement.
{"formula": "Cu4Mg2V6O21", "space_group": "P1", "property": "electric field gradients and quadrupole couplings", "method": {"name": "r²SCAN+U (U = 3 eV on Cu and 1 eV on V)", "program": "dft", "known_error": "In our tests on 74 crystals, none a known magnet or with a U, 83 quadrupole couplings lay typically 10% from the measured ones, but small ones can be far off, and in four salts with nearly degenerate d orbitals Fe's Mössbauer splittings were mostly 1.6 to 3 times too large."}, "notes": ["The gradients are for atoms at rest. Vzz is the tensor's principal value of largest size. A coupling is the size of eQVzz/h, for the isotope's tabulated quadrupole moment Q (Stone, IAEA, INDC(NDS)-0833, 2021). A site's number counts its element's sites in the structure's order.", "The gradients are those of the magnetic state, whose order, uneven filling of the orbitals or slight distortion can give a site a gradient or an asymmetry that the structure's symmetry forbids. Where it makes a site's atoms differ, the largest is given. An NQR line leaves out the hyperfine field of that order, which would split it.", "The remaining notes are on the crystal's structure and ground state.", "In our tests on ten oxides and oxychlorides of divalent Cu, the gap in r²SCAN with a U missed measured ones by 0.4 eV on average, and was from 1.0 too narrow to 0.4 too wide.", "r²SCAN+U can choose the wrong magnetic order, or give one to a crystal that really has none."], "caution": "Some of these results are doubtful; see the notes after them.", "values": {"sites": {"Cu1": {"Vzz_1e21_V_per_m2": -17.5, "asymmetry": 0.51, "Vzz_axis": "at 77° to its shortest bond (to O)", "isotope": "63Cu", "quadrupole_coupling_size_MHz": 93.0, "highest_NQR_line_MHz": 48.5}, "Cu2": {"Vzz_1e21_V_per_m2": -18.5, "asymmetry": 0.63, "Vzz_axis": "at 75° to its shortest bond (to O)", "isotope": "63Cu", "quadrupole_coupling_size_MHz": 98.5, "highest_NQR_line_MHz": 52.4}, "Cu3": {"Vzz_1e21_V_per_m2": -18.5, "asymmetry": 0.7, "Vzz_axis": "at 76° to its shortest bond (to O)", "isotope": "63Cu", "quadrupole_coupling_size_MHz": 98.6, "highest_NQR_line_MHz": 53.1}, "Cu4": {"Vzz_1e21_V_per_m2": -17.5, "asymmetry": 0.52, "Vzz_axis": "at 77° to its shortest bond (to O)", "isotope": "63Cu", "quadrupole_coupling_size_MHz": 93.0, "highest_NQR_line_MHz": 48.5}, "Cu5": {"Vzz_1e21_V_per_m2": -18.4, "asymmetry": 0.57, "Vzz_axis": "at 76° to its shortest bond (to O)", "isotope": "63Cu", "quadrupole_coupling_size_MHz": 97.6, "highest_NQR_line_MHz": 51.4}, "Cu6": {"Vzz_1e21_V_per_m2": -17.6, "asymmetry": 0.62, "Vzz_axis": "at 86° to its shortest bond (to O)", "isotope": "63Cu", "quadrupole_coupling_size_MHz": 93.8, "highest_NQR_line_MHz": 49.8}, "Cu7": {"Vzz_1e21_V_per_m2": -18.5, "asymmetry": 0.67, "Vzz_axis": "at 75° to its shortest bond (to O)", "isotope": "63Cu", "quadrupole_coupling_size_MHz": 98.2, "highest_NQR_line_MHz": 52.6}, "Cu8": {"Vzz_1e21_V_per_m2": -17.6, "asymmetry": 0.61, "Vzz_axis": "at 86° to its shortest bond (to O)", "isotope": "63Cu", "quadrupole_coupling_size_MHz": 93.9, "highest_NQR_line_MHz": 49.8}, "Mg1": {"Vzz_1e21_V_per_m2": 1.47, "asymmetry": 0.35, "isotope": "25Mg", "quadrupole_coupling_size_MHz": 7.09, "highest_NQR_line_MHz": 2.08}, "Mg2": {"Vzz_1e21_V_per_m2": 1.47, "asymmetry": 0.27, "isotope": "25Mg", "quadrupole_coupling_size_MHz": 7.09, "highest_NQR_line_MHz": 2.1}, "Mg3": {"Vzz_1e21_V_per_m2": 1.58, "asymmetry": 0.27, "isotope": "25Mg", "quadrupole_coupling_size_MHz": 7.62, "highest_NQR_line_MHz": 2.26}, "Mg4": {"Vzz_1e21_V_per_m2": 1.49, "asymmetry": 0.37, "isotope": "25Mg", "quadrupole_coupling_size_MHz": 7.17, "highest_NQR_line_MHz": 2.1}, "V1": {"Vzz_1e21_V_per_m2": 3.83, "asymmetry": 0.23, "isotope": "51V", "quadrupole_coupling_size_MHz": 4.82, "highest_NQR_line_MHz": 1.03}, "V2": {"Vzz_1e21_V_per_m2": 3.85, "asymmetry": 0.16, "isotope": "51V", "quadrupole_coupling_size_MHz": 4.84, "highest_NQR_line_MHz": 1.04}, "V3": {"Vzz_1e21_V_per_m2": 3.35, "asymmetry": 0.29, "isotope": "51V", "quadrupole_coupling_size_MHz": 4.21, "highest_NQR_line_MHz": 0.894}, "V4": {"Vzz_1e21_V_per_m2": 3.06, "asymmetry": 0.57, "isotope": "51V", "quadrupole_coupling_size_MHz": 3.85, "highest_NQR_line_MHz": 0.797}, "V5": {"Vzz_1e21_V_per_m2": 3.47, "asymmetry": 0.4, "isotope": "51V", "quadrupole_coupling_size_MHz": 4.36, "highest_NQR_line_MHz": 0.918}, "V6": {"Vzz_1e21_V_per_m2": 3.16, "asymmetry": 0.47, "isotope": "51V", "quadrupole_coupling_size_MHz": 3.98, "highest_NQR_line_MHz": 0.833}, "V7": {"Vzz_1e21_V_per_m2": 3.35, "asymmetry": 0.31, "isotope": "51V", "quadrupole_coupling_size_MHz": 4.22, "highest_NQR_line_MHz": 0.895}, "V8": {"Vzz_1e21_V_per_m2": 3.07, "asymmetry": 0.55, "isotope": "51V", "quadrupole_coupling_size_MHz": 3.86, "highest_NQR_line_MHz": 0.801}, "V9": {"Vzz_1e21_V_per_m2": 3.82, "asymmetry": 0.22, "isotope": "51V", "quadrupole_coupling_size_MHz": 4.8, "highest_NQR_line_MHz": 1.02}, "V10": {"Vzz_1e21_V_per_m2": 3.85, "asymmetry": 0.15, "isotope": "51V", "quadrupole_coupling_size_MHz": 4.84, "highest_NQR_line_MHz": 1.03}, "V11": {"Vzz_1e21_V_per_m2": 3.45, "asymmetry": 0.34, "isotope": "51V", "quadrupole_coupling_size_MHz": 4.33, "highest_NQR_line_MHz": 0.918}, "V12": {"Vzz_1e21_V_per_m2": 2.97, "asymmetry": 0.63, "isotope": "51V", "quadrupole_coupling_size_MHz": 3.74, "highest_NQR_line_MHz": 0.767}, "O1": {"Vzz_1e21_V_per_m2": -3.73, "asymmetry": 0.41, "isotope": "17O", "quadrupole_coupling_size_MHz": 2.31, "highest_NQR_line_MHz": 0.672}, "O2": {"Vzz_1e21_V_per_m2": -5.5, "asymmetry": 0.7, "isotope": "17O", "quadrupole_coupling_size_MHz": 3.4, "highest_NQR_line_MHz": 0.947}, "O3": {"Vzz_1e21_V_per_m2": -5.29, "asymmetry": 0.83, "isotope": "17O", "quadrupole_coupling_size_MHz": 3.28, "highest_NQR_line_MHz": 0.891}, "O4": {"Vzz_1e21_V_per_m2": -5.73, "asymmetry": 0.64, "isotope": "17O", "quadrupole_coupling_size_MHz": 3.55, "highest_NQR_line_MHz": 0.996}, "O5": {"Vzz_1e21_V_per_m2": 4.06, "asymmetry": 0.31, "isotope": "17O", "quadrupole_coupling_size_MHz": 2.51, "highest_NQR_line_MHz": 0.741}, "O6": {"Vzz_1e21_V_per_m2": -2.14, "asymmetry": 0.61, "isotope": "17O", "quadrupole_coupling_size_MHz": 1.32, "highest_NQR_line_MHz": 0.373}, "O7": {"Vzz_1e21_V_per_m2": 4.59, "asymmetry": 0.75, "isotope": "17O", "quadrupole_coupling_size_MHz": 2.84, "highest_NQR_line_MHz": 0.782}, "O8": {"Vzz_1e21_V_per_m2": -4.45, "asymmetry": 0.3, "isotope": "17O", "quadrupole_coupling_size_MHz": 2.75, "highest_NQR_line_MHz": 0.812}, "O9": {"Vzz_1e21_V_per_m2": 4.26, "asymmetry": 0.39, "isotope": "17O", "quadrupole_coupling_size_MHz": 2.64, "highest_NQR_line_MHz": 0.77}, "O10": {"Vzz_1e21_V_per_m2": 4.27, "asymmetry": 0.31, "isotope": "17O", "quadrupole_coupling_size_MHz": 2.64, "highest_NQR_line_MHz": 0.778}, "O11": {"Vzz_1e21_V_per_m2": 4.6, "asymmetry": 0.75, "isotope": "17O", "quadrupole_coupling_size_MHz": 2.85, "highest_NQR_line_MHz": 0.785}, "O12": {"Vzz_1e21_V_per_m2": -4.24, "asymmetry": 0.43, "isotope": "17O", "quadrupole_coupling_size_MHz": 2.62, "highest_NQR_line_MHz": 0.76}, "O13": {"Vzz_1e21_V_per_m2": 4.41, "asymmetry": 0.84, "isotope": "17O", "quadrupole_coupling_size_MHz": 2.73, "highest_NQR_line_MHz": 0.741}, "O14": {"Vzz_1e21_V_per_m2": 3.72, "asymmetry": 0.23, "isotope": "17O", "quadrupole_coupling_size_MHz": 2.3, "highest_NQR_line_MHz": 0.684}, "O15": {"Vzz_1e21_V_per_m2": -3.79, "asymmetry": 0.45, "isotope": "17O", "quadrupole_coupling_size_MHz": 2.35, "highest_NQR_line_MHz": 0.679}, "O16": {"Vzz_1e21_V_per_m2": -3.83, "asymmetry": 0.48, "isotope": "17O", "quadrupole_coupling_size_MHz": 2.37, "highest_NQR_line_MHz": 0.684}, "O17": {"Vzz_1e21_V_per_m2": -5.31, "asymmetry": 0.83, "isotope": "17O", "quadrupole_coupling_size_MHz": 3.29, "highest_NQR_line_MHz": 0.894}, "O18": {"Vzz_1e21_V_per_m2": -5.22, "asymmetry": 0.84, "isotope": "17O", "quadrupole_coupling_size_MHz": 3.23, "highest_NQR_line_MHz": 0.878}, "O19": {"Vzz_1e21_V_per_m2": 3.85, "asymmetry": 0.3, "isotope": "17O", "quadrupole_coupling_size_MHz": 2.39, "highest_NQR_line_MHz": 0.703}, "O20": {"Vzz_1e21_V_per_m2": -2.1, "asymmetry": 0.58, "isotope": "17O", "quadrupole_coupling_size_MHz": 1.3, "highest_NQR_line_MHz": 0.368}, "O21": {"Vzz_1e21_V_per_m2": -4.44, "asymmetry": 0.3, "isotope": "17O", "quadrupole_coupling_size_MHz": 2.75, "highest_NQR_line_MHz": 0.809}, "O22": {"Vzz_1e21_V_per_m2": 4.44, "asymmetry": 0.78, "isotope": "17O", "quadrupole_coupling_size_MHz": 2.75, "highest_NQR_line_MHz": 0.754}, "O23": {"Vzz_1e21_V_per_m2": 4.24, "asymmetry": 0.58, "isotope": "17O", "quadrupole_coupling_size_MHz": 2.62, "highest_NQR_line_MHz": 0.744}, "O24": {"Vzz_1e21_V_per_m2": 4.36, "asymmetry": 0.29, "isotope": "17O", "quadrupole_coupling_size_MHz": 2.7, "highest_NQR_line_MHz": 0.797}, "O25": {"Vzz_1e21_V_per_m2": -4.25, "asymmetry": 0.43, "isotope": "17O", "quadrupole_coupling_size_MHz": 2.63, "highest_NQR_line_MHz": 0.763}, "O26": {"Vzz_1e21_V_per_m2": -2.16, "asymmetry": 0.57, "isotope": "17O", "quadrupole_coupling_size_MHz": 1.34, "highest_NQR_line_MHz": 0.379}, "O27": {"Vzz_1e21_V_per_m2": 4.47, "asymmetry": 0.81, "isotope": "17O", "quadrupole_coupling_size_MHz": 2.77, "highest_NQR_line_MHz": 0.755}, "O28": {"Vzz_1e21_V_per_m2": 3.8, "asymmetry": 0.19, "isotope": "17O", "quadrupole_coupling_size_MHz": 2.35, "highest_NQR_line_MHz": 0.7}, "O29": {"Vzz_1e21_V_per_m2": -3.76, "asymmetry": 0.44, "isotope": "17O", "quadrupole_coupling_size_MHz": 2.33, "highest_NQR_line_MHz": 0.675}, "O30": {"Vzz_1e21_V_per_m2": -5.49, "asymmetry": 0.7, "isotope": "17O", "quadrupole_coupling_size_MHz": 3.4, "highest_NQR_line_MHz": 0.946}, "O31": {"Vzz_1e21_V_per_m2": -5.27, "asymmetry": 0.86, "isotope": "17O", "quadrupole_coupling_size_MHz": 3.26, "highest_NQR_line_MHz": 0.883}, "O32": {"Vzz_1e21_V_per_m2": -5.73, "asymmetry": 0.64, "isotope": "17O", "quadrupole_coupling_size_MHz": 3.55, "highest_NQR_line_MHz": 0.996}, "O33": {"Vzz_1e21_V_per_m2": 3.87, "asymmetry": 0.29, "isotope": "17O", "quadrupole_coupling_size_MHz": 2.4, "highest_NQR_line_MHz": 0.708}, "O34": {"Vzz_1e21_V_per_m2": -2.09, "asymmetry": 0.59, "isotope": "17O", "quadrupole_coupling_size_MHz": 1.3, "highest_NQR_line_MHz": 0.367}, "O35": {"Vzz_1e21_V_per_m2": 4.39, "asymmetry": 0.34, "isotope": "17O", "quadrupole_coupling_size_MHz": 2.72, "highest_NQR_line_MHz": 0.798}, "O36": {"Vzz_1e21_V_per_m2": 4.43, "asymmetry": 0.78, "isotope": "17O", "quadrupole_coupling_size_MHz": 2.74, "highest_NQR_line_MHz": 0.752}, "O37": {"Vzz_1e21_V_per_m2": 4.25, "asymmetry": 0.39, "isotope": "17O", "quadrupole_coupling_size_MHz": 2.63, "highest_NQR_line_MHz": 0.768}, "O38": {"Vzz_1e21_V_per_m2": 4.32, "asymmetry": 0.29, "isotope": "17O", "quadrupole_coupling_size_MHz": 2.68, "highest_NQR_line_MHz": 0.79}, "O39": {"Vzz_1e21_V_per_m2": 4.59, "asymmetry": 0.75, "isotope": "17O", "quadrupole_coupling_size_MHz": 2.84, "highest_NQR_line_MHz": 0.784}, "O40": {"Vzz_1e21_V_per_m2": 4.1, "asymmetry": 0.58, "isotope": "17O", "quadrupole_coupling_size_MHz": 2.54, "highest_NQR_line_MHz": 0.72}, "O41": {"Vzz_1e21_V_per_m2": 4.42, "asymmetry": 0.84, "isotope": "17O", "quadrupole_coupling_size_MHz": 2.73, "highest_NQR_line_MHz": 0.742}, "O42": {"Vzz_1e21_V_per_m2": 3.74, "asymmetry": 0.22, "isotope": "17O", "quadrupole_coupling_size_MHz": 2.32, "highest_NQR_line_MHz": 0.688}}}, "structure": {"cell": {"a": 5.546, "b": 5.588, "c": 28.636, "alpha": 94.15, "beta": 93.77, "gamma": 93.21}, "sites": [["Cu", "1a", 0, 0, 0], ["Cu", "1a", 0.0132, 0.3188, 0.8331], ["Cu", "1a", 0.1196, 0.4248, 0.343], ["Cu", "1a", 0.328, 0.3334, 0.6668], ["Cu", "1a", 0.3417, 0.6527, 0.4996], ["Cu", "1a", 0.4641, 0.7555, 0.0095], ["Cu", "1a", 0.6844, 0.9849, 0.1665], ["Cu", "1a", 0.7921, 0.0889, 0.6762], ["Mg", "1a", 0.1241, 0.1358, 0.5123], ["Mg", "1a", 0.4674, 0.4671, 0.1782], ["Mg", "1a", 0.6358, 0.6439, 0.3306], ["Mg", "1a", 0.7962, 0.8008, 0.8453], ["V", "1a", 0.0385, 0.6378, 0.7422], ["V", "1a", 0.0871, 0.7816, 0.601], ["V", "1a", 0.1354, 0.7378, 0.1003], ["V", "1a", 0.3187, 0.0172, 0.9077], ["V", "1a", 0.3624, 0.9749, 0.4089], ["V", "1a", 0.4303, 0.1183, 0.2684], ["V", "1a", 0.4631, 0.0702, 0.767], ["V", "1a", 0.6467, 0.3502, 0.5744], ["V", "1a", 0.7106, 0.3044, 0.0755], ["V", "1a", 0.7578, 0.4481, 0.9343], ["V", "1a", 0.7904, 0.4013, 0.4329], ["V", "1a", 0.9897, 0.678, 0.2407], ["O", "1a", 0.0362, 0.396, 0.4701], ["O", "1a", 0.0551, 0.0326, 0.6364], ["O", "1a", 0.0613, 0.043, 0.872], ["O", "1a", 0.0592, 0.3882, 0.7056], ["O", "1a", 0.1437, 0.9636, 0.2545], ["O", "1a", 0.1673, 0.5027, 0.2118], ["O", "1a", 0.1998, 0.1734, 0.3827], ["O", "1a", 0.2002, 0.8504, 0.0469], ["O", "1a", 0.217, 0.8542, 0.5504], ["O", "1a", 0.2439, 0.913, 0.4618], ["O", "1a", 0.2536, 0.5926, 0.6289], ["O", "1a", 0.2597, 0.9019, 0.9608], ["O", "1a", 0.2659, 0.2352, 0.7934], ["O", "1a", 0.335, 0.7706, 0.756], ["O", "1a", 0.386, 0.729, 0.136], ["O", "1a", 0.3695, 0.7281, 0.3719], ["O", "1a", 0.3897, 0.3778, 0.5387], ["O", "1a", 0.3956, 0.3753, 0.3035], ["O", "1a", 0.4647, 0.3057, 0.919], ["O", "1a", 0.4982, 0.8404, 0.8799], ["O", "1a", 0.5282, 0.1831, 0.7136], ["O", "1a", 0.5452, 0.4979, 0.0486], ["O", "1a", 0.5548, 0.1858, 0.2171], ["O", "1a", 0.5863, 0.2421, 0.128], ["O", "1a", 0.5874, 0.2354, 0.6275], ["O", "1a", 0.6067, 0.9424, 0.2969], ["O", "1a", 0.5874, 0.5622, 0.4586], ["O", "1a", 0.6641, 0.101, 0.4207], ["O", "1a", 0.7124, 0.0621, 0.8031], ["O", "1a", 0.7271, 0.6991, 0.9698], ["O", "1a", 0.7313, 0.7109, 0.2054], ["O", "1a", 0.7317, 0.0545, 0.0391], ["O", "1a", 0.7946, 0.6378, 0.5856], ["O", "1a", 0.825, 0.1718, 0.5466], ["O", "1a", 0.8558, 0.5202, 0.3801], ["O", "1a", 0.8739, 0.8323, 0.7154], ["O", "1a", 0.8874, 0.5204, 0.8836], ["O", "1a", 0.9136, 0.5758, 0.7946], ["O", "1a", 0.9239, 0.2582, 0.9621], ["O", "1a", 0.9208, 0.554, 0.2915], ["O", "1a", 0.9399, 0.9035, 0.1271], ["O", "1a", 1.0065, 0.4384, 0.0893]], "relaxed_in": "r²SCAN+U (U = 3 eV on Cu and 1 eV on V)", "starting_structure": "a calculated one from the Materials Project"}, "ground_state": {"method": "r²SCAN+U", "program": "dft", "energy_above_hull_meV_per_atom": 5, "magnetic_order": "ferrimagnetic", "kind_of_order_is_decided_in_this_method": false}, "notes_on_the_results": {"notes": ["By Löwdin's projections, Cu2's d orbitals hold 9.21 electrons, and dxy + dx²−y² − (dxz + dyz)/2 − dz² is −0.67, with z along the axis of Vzz; Cu3's d orbitals hold 9.21 electrons, and dxy + dx²−y² − (dxz + dyz)/2 − dz² is −0.66, with z along the axis of Vzz; Cu7's d orbitals hold 9.21 electrons, and dxy + dx²−y² − (dxz + dyz)/2 − dz² is −0.66, with z along the axis of Vzz. These counts move charge from anions to cations, so they compare only between sites with like neighbours, and to about 0.03 electron. A positive imbalance makes Vzz more positive, but uneven p orbitals, which aren't counted, often outweigh it.", "Where the asymmetry is near 1, Vzz's sign and axis say little.", "The remaining notes are on the crystal's structure and ground state.", "The magnetic order is undecided, since the lowest states are too close to rank with confidence.", "The electrons with a U may settle in several states, and this is the lowest that a search found in this cell."]}, "run_times": {"this_property": ["r²SCAN+U single point with electric field gradients (66 atoms, 98 k-points, spin-polarised): 16 min on 32 vCPUs (Intel Xeon).", "r²SCAN+U single point (66 atoms, 98 k-points, spin-polarised): 8.8 min on 32 vCPUs (AMD EPYC).", "Together these used 13 vCPU-hours."]}}